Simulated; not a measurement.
{"formula": "Li8TaNb7O24", "space_group": "R3", "property": "infrared spectrum", "method": {"name": "r²SCAN, from the harmonic vibrations at Γ and the Born charges", "program": "dft", "known_error": "In our tests of r²SCAN on 200 measured infrared and Raman lines of 41 crystals, half of the frequencies were within 1.6% and nine in ten within 7%, soft ones worst, but no intensity was compared with a measurement."}, "notes": ["By symmetry, the optical modes are 39A + 39E, seen in both Raman and infrared spectra.", "Only a few kinds of bond are examined in naming a mode's motion, so it may also stretch others.", "The lines are at their harmonic, transverse frequencies. Stability away from Γ wasn't calculated. Intensities are areas, averaged over directions and for a mole of the formula as it's written. A relative one has the largest as 100. Brackets give the direction of the field that is absorbed. Only the main shares of the kinetic energy are given.", "The values leave out spin–orbit coupling.", "The remaining notes are on the crystal's structure and ground state.", "In a wide-gap oxide of Ti, V, Nb, Ta, Mo or W, the gap in r²SCAN is typically 0 to 15% below the measured edge of absorption, by our tests."], "values": {"infrared_active_lines": 78, "strongest_line_cm-1": 580, "its_intensity_km_per_mol": 16009, "total_intensity_km_per_mol": 61255, "highest_polar_longitudinal_frequency_cm-1": 893, "lines": [{"frequency_cm-1": 93, "symmetry": "A (∥ c)", "relative_intensity": 0, "raman_active": true, "kinetic_energy": "Nb 45%, Ta 40%"}, {"frequency_cm-1": 95, "symmetry": "E (⊥ c)", "relative_intensity": 0, "raman_active": true, "kinetic_energy": "Ta 44%, Nb 42%"}, {"frequency_cm-1": 107, "symmetry": "E (⊥ c)", "relative_intensity": 0, "raman_active": true, "kinetic_energy": "Nb 76%, O 19%"}, {"frequency_cm-1": 112, "symmetry": "A (∥ c)", "relative_intensity": 0, "raman_active": true, "kinetic_energy": "Nb 79%, O 20%"}, {"frequency_cm-1": 118, "symmetry": "E (⊥ c)", "relative_intensity": 0, "raman_active": true, "kinetic_energy": "Nb 85%"}, {"frequency_cm-1": 119, "symmetry": "A (∥ c)", "relative_intensity": 0, "raman_active": true, "kinetic_energy": "Nb 87%"}, {"frequency_cm-1": 155, "symmetry": "E (⊥ c)", "relative_intensity": 47, "raman_active": true, "kinetic_energy": "O 65%, Nb 27%"}, {"frequency_cm-1": 164, "symmetry": "E (⊥ c)", "relative_intensity": 3, "raman_active": true, "kinetic_energy": "Nb 52%, O 29%"}, {"frequency_cm-1": 167, "symmetry": "A (∥ c)", "relative_intensity": 0, "raman_active": true, "kinetic_energy": "Nb 57%, O 27%, Li 16%"}, {"frequency_cm-1": 176, "symmetry": "A (∥ c)", "relative_intensity": 0, "raman_active": true, "kinetic_energy": "Nb 39%, O 30%, Li 15%"}, {"frequency_cm-1": 181, "symmetry": "E (⊥ c)", "relative_intensity": 0, "raman_active": true, "kinetic_energy": "Nb 47%, O 36%, Li 16%"}, {"frequency_cm-1": 211, "symmetry": "A (∥ c)", "relative_intensity": 0, "raman_active": true, "kinetic_energy": "Nb 50%, O 32%"}, {"frequency_cm-1": 211, "symmetry": "E (⊥ c)", "relative_intensity": 0, "raman_active": true, "kinetic_energy": "Nb 54%, O 37%"}, {"frequency_cm-1": 217, "symmetry": "A (∥ c)", "relative_intensity": 0, "raman_active": true, "kinetic_energy": "Nb 45%, Li 38%, O 16%"}, {"frequency_cm-1": 220, "symmetry": "E (⊥ c)", "relative_intensity": 0, "raman_active": true, "kinetic_energy": "O 85%"}, {"frequency_cm-1": 220, "symmetry": "A (∥ c)", "relative_intensity": 0, "raman_active": true, "kinetic_energy": "O 87%"}, {"frequency_cm-1": 228, "symmetry": "E (⊥ c)", "relative_intensity": 2, "raman_active": true, "kinetic_energy": "O 48%, Nb 42%"}, {"frequency_cm-1": 247, "symmetry": "A (∥ c)", "relative_intensity": 54, "raman_active": true, "kinetic_energy": "O 69%, Nb 19%"}, {"frequency_cm-1": 255, "symmetry": "E (⊥ c)", "relative_intensity": 0, "raman_active": true, "kinetic_energy": "O 70%, Li 18%"}, {"frequency_cm-1": 256, "symmetry": "A (∥ c)", "relative_intensity": 1, "raman_active": true, "kinetic_energy": "O 72%, Li 16%"}, {"frequency_cm-1": 264, "symmetry": "E (⊥ c)", "relative_intensity": 15, "raman_active": true, "kinetic_energy": "O 81%"}, {"frequency_cm-1": 265, "symmetry": "A (∥ c)", "relative_intensity": 0, "raman_active": true, "kinetic_energy": "O 91%"}, {"frequency_cm-1": 266, "symmetry": "E (⊥ c)", "relative_intensity": 15, "raman_active": true, "kinetic_energy": "O 86%"}, {"frequency_cm-1": 267, "symmetry": "A (∥ c)", "relative_intensity": 0, "raman_active": true, "kinetic_energy": "O 47%, Li 46%"}, {"frequency_cm-1": 268, "symmetry": "E (⊥ c)", "relative_intensity": 13, "raman_active": true, "kinetic_energy": "O 61%, Li 33%"}, {"frequency_cm-1": 275, "symmetry": "A (∥ c)", "relative_intensity": 0, "raman_active": true, "kinetic_energy": "Li 73%, O 18%"}, {"frequency_cm-1": 281, "symmetry": "E (⊥ c)", "relative_intensity": 0, "raman_active": true, "kinetic_energy": "Li 63%, O 34%"}, {"frequency_cm-1": 282, "symmetry": "A (∥ c)", "relative_intensity": 0, "raman_active": true, "kinetic_energy": "Li 48%, O 44%"}, {"frequency_cm-1": 292, "symmetry": "A (∥ c)", "relative_intensity": 0, "raman_active": true, "kinetic_energy": "O 54%, Li 39%"}, {"frequency_cm-1": 293, "symmetry": "E (⊥ c)", "relative_intensity": 0, "raman_active": true, "kinetic_energy": "O 74%, Li 19%"}, {"frequency_cm-1": 294, "symmetry": "E (⊥ c)", "relative_intensity": 0, "raman_active": true, "kinetic_energy": "O 72%, Li 19%"}, {"frequency_cm-1": 295, "symmetry": "A (∥ c)", "relative_intensity": 0, "raman_active": true, "kinetic_energy": "O 70%, Li 25%"}, {"frequency_cm-1": 303, "symmetry": "A (∥ c)", "relative_intensity": 0, "raman_active": true, "kinetic_energy": "O 55%, Li 32%"}, {"frequency_cm-1": 313, "symmetry": "E (⊥ c)", "relative_intensity": 0, "raman_active": true, "kinetic_energy": "Li 52%, O 45%"}, {"frequency_cm-1": 314, "symmetry": "A (∥ c)", "relative_intensity": 0, "raman_active": true, "kinetic_energy": "Li 51%, O 47%"}, {"frequency_cm-1": 318, "symmetry": "E (⊥ c)", "relative_intensity": 30, "raman_active": true, "kinetic_energy": "O 51%, Nb 26%, Li 21%"}, {"frequency_cm-1": 328, "symmetry": "A (∥ c)", "relative_intensity": 0, "raman_active": true, "kinetic_energy": "Li 70%, O 30%"}, {"frequency_cm-1": 329, "symmetry": "E (⊥ c)", "relative_intensity": 0, "raman_active": true, "kinetic_energy": "Li 70%, O 30%"}, {"frequency_cm-1": 336, "symmetry": "A (∥ c)", "relative_intensity": 0, "raman_active": true, "kinetic_energy": "O 76%, Li 20%"}, {"frequency_cm-1": 338, "symmetry": "E (⊥ c)", "relative_intensity": 0, "raman_active": true, "kinetic_energy": "O 73%, Li 22%"}, {"frequency_cm-1": 346, "symmetry": "A (∥ c)", "relative_intensity": 0, "raman_active": true, "kinetic_energy": "O 92%"}, {"frequency_cm-1": 358, "symmetry": "E (⊥ c)", "relative_intensity": 19, "raman_active": true, "kinetic_energy": "Li 69%, O 27%"}, {"frequency_cm-1": 362, "symmetry": "E (⊥ c)", "relative_intensity": 0, "raman_active": true, "kinetic_energy": "Li 50%, O 48%"}, {"frequency_cm-1": 364, "symmetry": "A (∥ c)", "relative_intensity": 0, "raman_active": true, "kinetic_energy": "O 55%, Li 44%"}, {"frequency_cm-1": 367, "symmetry": "E (⊥ c)", "relative_intensity": 0, "raman_active": true, "kinetic_energy": "O 57%, Li 40%"}, {"frequency_cm-1": 367, "symmetry": "A (∥ c)", "relative_intensity": 0, "raman_active": true, "kinetic_energy": "O 56%, Li 41%"}, {"frequency_cm-1": 372, "symmetry": "E (⊥ c)", "relative_intensity": 5, "raman_active": true, "kinetic_energy": "Li 77%, O 18%"}, {"frequency_cm-1": 373, "symmetry": "A (∥ c)", "relative_intensity": 0, "raman_active": true, "kinetic_energy": "O 62%, Li 37%"}, {"frequency_cm-1": 377, "symmetry": "E (⊥ c)", "relative_intensity": 0, "raman_active": true, "kinetic_energy": "O 57%, Li 42%"}, {"frequency_cm-1": 392, "symmetry": "A (∥ c)", "relative_intensity": 0, "raman_active": true, "kinetic_energy": "O 82%, Li 15%"}, {"frequency_cm-1": 393, "symmetry": "E (⊥ c)", "relative_intensity": 0, "raman_active": true, "kinetic_energy": "O 81%, Li 16%"}, {"frequency_cm-1": 401, "symmetry": "A (∥ c)", "relative_intensity": 0, "raman_active": true, "kinetic_energy": "O 65%, Nb 27%"}, {"frequency_cm-1": 415, "symmetry": "A (∥ c)", "relative_intensity": 0, "raman_active": true, "kinetic_energy": "O 45%, Li 39%, Nb 16%"}, {"frequency_cm-1": 420, "symmetry": "E (⊥ c)", "relative_intensity": 0, "raman_active": true, "kinetic_energy": "O 48%, Li 37%"}, {"frequency_cm-1": 429, "symmetry": "E (⊥ c)", "relative_intensity": 1, "raman_active": true, "kinetic_energy": "O 87%"}, {"frequency_cm-1": 430, "symmetry": "A (∥ c)", "relative_intensity": 0, "raman_active": true, "kinetic_energy": "O 80%"}, {"frequency_cm-1": 437, "symmetry": "E (⊥ c)", "relative_intensity": 2, "raman_active": true, "kinetic_energy": "O 87%"}, {"frequency_cm-1": 442, "symmetry": "A (∥ c)", "relative_intensity": 0, "raman_active": true, "kinetic_energy": "O 64%, Li 18%"}, {"frequency_cm-1": 448, "symmetry": "E (⊥ c)", "relative_intensity": 0, "raman_active": true, "kinetic_energy": "O 62%, Nb 20%, Li 17%"}, {"frequency_cm-1": 457, "symmetry": "A (∥ c)", "relative_intensity": 0, "raman_active": true, "kinetic_energy": "O 71%, Li 18%"}, {"frequency_cm-1": 502, "symmetry": "E (⊥ c)", "relative_intensity": 0, "raman_active": true, "kinetic_energy": "O 48%, Nb 26%, Li 23%"}, {"frequency_cm-1": 505, "symmetry": "A (∥ c)", "relative_intensity": 0, "raman_active": true, "kinetic_energy": "O 46%, Nb 29%, Li 24%"}, {"frequency_cm-1": 563, "symmetry": "E (⊥ c)", "relative_intensity": 5, "raman_active": true, "kinetic_energy": "O 94%", "motion": "stretches Nb–O"}, {"frequency_cm-1": 565, "symmetry": "A (∥ c)", "relative_intensity": 1, "raman_active": true, "kinetic_energy": "O 92%", "motion": "stretches Nb–O"}, {"frequency_cm-1": 572, "symmetry": "E (⊥ c)", "relative_intensity": 4, "raman_active": true, "kinetic_energy": "O 94%", "motion": "stretches Nb–O"}, {"frequency_cm-1": 575, "symmetry": "A (∥ c)", "relative_intensity": 0, "raman_active": true, "kinetic_energy": "O 96%", "motion": "stretches Nb–O"}, {"frequency_cm-1": 580, "symmetry": "E (⊥ c)", "relative_intensity": 100, "raman_active": true, "kinetic_energy": "O 95%", "motion": "stretches Nb–O"}, {"frequency_cm-1": 587, "symmetry": "A (∥ c)", "relative_intensity": 1, "raman_active": true, "kinetic_energy": "O 94%", "motion": "stretches Nb–O"}, {"frequency_cm-1": 597, "symmetry": "E (⊥ c)", "relative_intensity": 0, "raman_active": true, "kinetic_energy": "O 94%", "motion": "stretches Nb–O"}, {"frequency_cm-1": 626, "symmetry": "A (∥ c)", "relative_intensity": 53, "raman_active": true, "kinetic_energy": "O 97%", "motion": "stretches Nb–O"}, {"frequency_cm-1": 667, "symmetry": "E (⊥ c)", "relative_intensity": 4, "raman_active": true, "kinetic_energy": "O 85%", "motion": "stretches Nb–O"}, {"frequency_cm-1": 692, "symmetry": "E (⊥ c)", "relative_intensity": 0, "raman_active": true, "kinetic_energy": "O 81%, Nb 16%", "motion": "stretches Nb–O"}, {"frequency_cm-1": 703, "symmetry": "A (∥ c)", "relative_intensity": 0, "raman_active": true, "kinetic_energy": "O 79%, Nb 19%", "motion": "stretches Nb–O"}, {"frequency_cm-1": 855, "symmetry": "E (⊥ c)", "relative_intensity": 0, "raman_active": true, "kinetic_energy": "O 93%", "motion": "stretches Nb–O"}, {"frequency_cm-1": 856, "symmetry": "A (∥ c)", "relative_intensity": 0, "raman_active": true, "kinetic_energy": "O 93%", "motion": "stretches Nb–O"}, {"frequency_cm-1": 872, "symmetry": "E (⊥ c)", "relative_intensity": 0, "raman_active": true, "kinetic_energy": "O 97%", "motion": "stretches Nb–O"}, {"frequency_cm-1": 872, "symmetry": "A (∥ c)", "relative_intensity": 0, "raman_active": true, "kinetic_energy": "O 97%", "motion": "stretches Nb–O"}, {"frequency_cm-1": 893, "symmetry": "A (∥ c)", "relative_intensity": 0, "raman_active": true, "kinetic_energy": "O 99%", "motion": "stretches Nb–O"}]}, "structure": {"cell": {"a": 10.274, "c": 13.874}, "sites": [["Li", "3a", 0, 0, 0], ["Li", "3a", 0, 0, 0.4978], ["Li", "9b", 0.0001, 0.4999, 0.4984], ["Li", "9b", 0.1666, 0.8326, 0.3323], ["Ta", "3a", 0, 0, 0.7836], ["Nb", "3a", 0, 0, 0.2802], ["Nb", "9b", 0.0021, 0.5017, 0.281], ["Nb", "9b", 0.1666, 0.8334, 0.1135], ["O", "9b", 0.0222, 0.1717, 0.2171], ["O", "9b", 0.022, 0.3508, 0.7168], ["O", "9b", 0.0225, 0.6721, 0.2174], ["O", "9b", 0.0237, 0.8515, 0.7173], ["O", "9b", 0.1494, 0.4777, 0.217], ["O", "9b", 0.1497, 0.6719, 0.7173], ["O", "9b", 0.1616, 0.0185, 0.8834], ["O", "9b", 0.1615, 0.1445, 0.3839]], "relaxed_in": "r²SCAN", "starting_structure": "an ordered model of a disordered alloy, made by putting other elements into a structure from the Materials Project or the Crystallography Open Database and relaxing it with the learned potential PET-OMat"}, "ground_state": {"method": "r²SCAN", "program": "dft", "energy_above_hull_meV_per_atom": 0, "magnetic_order": "none"}, "notes_on_the_results": {"notes": ["The Born charges, as means over directions and each element's atoms, are 1.14 for Li, 7.16 for Ta, 6.92 for Nb and −2.70 for O. A line's dipole needn't follow from the mean Born charges, since their principal values run from −5.19 to −1.36 for O."]}, "run_times": {"this_property": ["r²SCAN DFPT Γ-point phonons, permittivity and Born charges with their ground state (40 atoms, 3×3×3 k-mesh, further k-points of its own for the field's response): 2.0 min on 16 vCPUs (AMD EPYC)."]}}